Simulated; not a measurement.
{"formula": "SrCa5S6", "space_group": "C2/m", "property": "electric field gradients and quadrupole couplings", "method": {"name": "r²SCAN", "program": "dft", "known_error": "In our tests on 74 crystals, 83 quadrupole couplings of various elements lay typically 10% from the measured ones, and within 25% four times in five, though small ones can be far off."}, "notes": ["The gradients are for atoms at rest. Vzz is the tensor's principal value of largest size. A coupling is the size of eQVzz/h, for the isotope's tabulated quadrupole moment Q (Stone, IAEA, INDC(NDS)-0833, 2021). A site's number counts its element's sites in the structure's order.", "The remaining notes are on the crystal's structure and ground state.", "The gap in r²SCAN is typically 20 to 30% too narrow, by our tests."], "values": {"sites": {"Sr": {"Vzz_1e21_V_per_m2": 0.25, "asymmetry": 0.75, "isotope": "87Sr", "quadrupole_coupling_size_MHz": 1.82, "highest_NQR_line_MHz": 0.289}, "Ca1": {"Vzz_1e21_V_per_m2": -1.01, "asymmetry": 0.44, "isotope": "43Ca", "quadrupole_coupling_size_MHz": 1.0, "highest_NQR_line_MHz": 0.21}, "Ca2": {"Vzz_1e21_V_per_m2": -0.21, "asymmetry": 0.35, "isotope": "43Ca", "quadrupole_coupling_size_MHz": 0.205, "highest_NQR_line_MHz": 0.043}, "Ca3": {"Vzz_1e21_V_per_m2": 0.54, "asymmetry": 0.14, "isotope": "43Ca", "quadrupole_coupling_size_MHz": 0.537, "highest_NQR_line_MHz": 0.115}, "S1": {"Vzz_1e21_V_per_m2": -1.0, "asymmetry": 0.47, "Vzz_axis": "along its bonds to Ca and Sr", "isotope": "33S", "quadrupole_coupling_size_MHz": 1.68, "highest_NQR_line_MHz": 0.868}, "S2": {"Vzz_1e21_V_per_m2": -0.99, "asymmetry": 0.21, "Vzz_axis": "along its bonds to Ca and Sr", "isotope": "33S", "quadrupole_coupling_size_MHz": 1.66, "highest_NQR_line_MHz": 0.837}}}, "structure": {"cell": {"a": 7.053, "b": 12.215, "c": 7.05, "beta": 109.49}, "sites": [["Sr", "2a", 0, 0, 0], ["Ca", "2d", 0, 0.5, 0.5], ["Ca", "4g", 0, 0.3331, 0], ["Ca", "4h", 0, 0.1664, 0.5], ["S", "4i", 0.2561, 0, 0.7447], ["S", "8j", 0.2446, 0.3294, 0.746]], "relaxed_in": "r²SCAN", "starting_structure": "a calculated one from the Alexandria database"}, "ground_state": {"method": "r²SCAN", "program": "dft", "energy_above_hull_meV_per_atom": 10, "magnetic_order": "none"}, "notes_on_the_results": {"notes": ["By Löwdin's projections, S1's p orbital along the axis of Vzz holds 1.66 electrons, and the two across it 1.65 each on average; S2's p orbital along the axis of Vzz holds 1.66 electrons, and the two across it 1.65 each on average. These counts move charge from anions to cations, so they compare only between sites with like neighbours, and to about 0.03 electron. In our tests an imbalance of under 0.2 electron followed the gradient poorly."]}, "run_times": {"this_property": ["r²SCAN single point with electric field gradients (12 atoms, 135 k-points): 19 s on 4 vCPUs (AMD EPYC).", "r²SCAN single point (12 atoms, 135 k-points): 21 s on 4 vCPUs (AMD EPYC).", "Together these used 2.7 vCPU-minutes."]}}